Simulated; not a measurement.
{"formula": "Hf2ZrFe3", "space_group": "P4/mmm", "property": "magnetic ordering temperature, exchange couplings and magnons", "method": {"name": "r²SCAN linear response, with a classical Monte Carlo", "program": "The DFT code and UppASD 6.0.2"}, "notes": ["The spins are turned slightly, with all the electrons free to relax, and the energy is mapped on E = −Σ J e·e over pairs of unit vectors, so a positive J favours parallel spins.", "The Curie–Weiss temperature is much rougher than an ordering temperature, and can have the wrong sign where couplings compete.", "A coupling's neighbours are the number of such pairs that an atom of its first site has, on average.", "An element's sites are numbered as they come in the structure.", "The values leave out spin–orbit coupling.", "The remaining notes are on the crystal's structure and ground state.", "r²SCAN puts the magnetic metals Cr, Fe and Co too low in energy beside many of their compounds, so one that has been made can seem unstable, most of all where that element is among its competing phases.", "r²SCAN can give a metal moments that are too large, or that the real one lacks, and can choose the wrong order."], "caution": "Some of these results are doubtful; see the notes after them.", "values": {"neel_temperature_K": 462, "mean_field_temperature_K": 555, "curie_weiss_temperature_K": 174, "model_keeps_the_order": true, "magnon_bandwidth_meV": 380, "fastest_magnon_speed_km_per_s": 75, "slowest_magnon_speed_km_per_s": 40, "mean_spins_by_hirshfeld_partitioning_μB": {"Fe1": 1.05, "Fe2": 1.13}, "chief_couplings": [{"pair": "Fe1–Fe2", "distance_Å": 3.11, "neighbours": 2, "spins": "opposed", "J_meV": 5.9}, {"pair": "Fe1–Fe2", "distance_Å": 4.43, "neighbours": 8, "spins": "opposed", "J_meV": -3.7}, {"pair": "Fe1–Fe2", "distance_Å": 5.45, "neighbours": 8, "spins": "opposed", "J_meV": -3.9}, {"pair": "Fe1–Fe1", "distance_Å": 3.16, "neighbours": 4, "spins": "parallel", "J_meV": 14.2}, {"pair": "Fe1–Fe1", "distance_Å": 6.33, "neighbours": 4, "spins": "parallel", "J_meV": 7.7}, {"pair": "Fe2–Fe2", "distance_Å": 3.16, "neighbours": 4, "spins": "parallel", "J_meV": 18.4}, {"pair": "Fe2–Fe2", "distance_Å": 3.16, "neighbours": 1, "spins": "opposed", "J_meV": 8.3}, {"pair": "Fe2–Fe2", "distance_Å": 4.47, "neighbours": 4, "spins": "opposed", "J_meV": -3.6}, {"pair": "Fe2–Fe2", "distance_Å": 4.47, "neighbours": 4, "spins": "parallel", "J_meV": -1.9}]}, "structure": {"cell": {"a": 3.163, "c": 9.374}, "sites": [["Hf", "2g", 0, 0, 0.3344], ["Zr", "1a", 0, 0, 0], ["Fe", "1d", 0.5, 0.5, 0.5], ["Fe", "2h", 0.5, 0.5, 0.1687]], "relaxed_in": "r²SCAN", "starting_structure": "a calculated one from the Alexandria database"}, "ground_state": {"method": "r²SCAN", "program": "dft", "energy_above_hull_meV_per_atom": 106, "magnetic_order": "antiferromagnetic"}, "notes_on_the_results": {"notes": ["In this calculation it is a metal. The spins of Fe1 and Fe2 are given the atoms' own moments, by Hirshfeld's partitioning, since the DFT code's figure for the moment that turns with each is much smaller, or of the other sign. The magnons depend on that choice, and are rough.", "All of one atom's couplings add up to: Fe1 +131, Fe2 +149 meV. In such a sum each counts as positive where it favours this order. The model fades them out between 12 and 24 Å, and each sum is of the faded ones, though the chief couplings are given whole. Couplings that aren't listed change these sums markedly. In the model, parallel spins lie 49 meV per spin above this order, with the structure held.", "In the model this order is stable against every small turn, so no spiral, canting or other order lies lower.", "Moments this small change their size as they turn, which the model leaves out, so the temperatures may be wrong by a factor of two or more.", "The magnons are from linear spin-wave theory without anisotropy. The higher magnons would be broadened by the electrons' spin flips. The model holds these small moments at a fixed size, so its magnons may be far off.", "The response is on a k-mesh of 726 points, with a smearing of 0.1 eV.", "A metal's distant couplings converge slowly. In our test on 142 metals of up to 16 atoms, by the force theorem, a k-mesh 1.5 times as fine, with the couplings faded out by 36 Å, changed the mean-field temperature by a median 1%. It changed those stiffnesses and magnon speeds that we would give as values by a median 3%, and one in ten by over 14%, and it reversed the order's stability against small turns in 9 of the metals."]}, "run_times": {"this_property": ["r²SCAN single point (12 atoms, 72 k-points, spin-polarised, light settings): 19 s on 4 vCPUs (AMD EPYC).", "r²SCAN single point with exchange couplings (12 atoms, 726 k-points, spin-polarised): 12 min on 16 vCPUs (Intel Xeon).", "UppASD, classical Heisenberg Monte Carlo temperature scan with the model's ground state and spin waves (6 spins and 5,538 couplings per cell, supercells of some thousands of spins): 13 min on 4 vCPUs (AMD EPYC).", "Together these used 4.2 vCPU-hours."]}}